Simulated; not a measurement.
{"formula": "RbRuAsO6", "space_group": "P312", "property": "spin–orbit splittings at the band edges", "method": {"name": "r²SCAN with spin–orbit coupling", "program": "dft", "known_error": "In our tests on 11 semiconductors with no atom heavier than tellurium, r²SCAN's split-off energies were typically 5% under the measured ones (in Carrier and Wei, arXiv:cond-mat/0403409), while its gaps are usually too narrow, and its spin splittings have had only one test against measurement (Sakano et al., arXiv:1205.3005)."}, "notes": ["The bands, and so the gap, were made self-consistent with spin–orbit coupling, with no atom moved.", "Coordinates of k are in the reciprocal axes of the conventional cell."], "caution": "The crystal's structure or ground state is in some doubt; see the notes after the results.", "structure": {"cell": {"a": 5.075, "c": 6.185}, "sites": [["Rb", "1a", 0, 0, 0], ["Ru", "1d", "1/3", "2/3", 0.5], ["As", "1f", "2/3", "1/3", 0.5], ["O", "6l", 0.4263, 0.0072, 0.6778]], "relaxed_in": "r²SCAN", "starting_structure": "a calculated one from the Alexandria database"}, "values": {"r²SCAN_gap_without_the_coupling_eV": 0.46, "r²SCAN_gap_with_the_coupling_eV": 0.39, "valence_top_at": "near k = (0.33, 0.33, 0.37)", "conduction_bottom_at": "near k = (0.33, 0.33, 0.17)", "valence_spin_splitting_meV": 11, "conduction_spin_splitting_meV": 150}, "ground_state": {"method": "r²SCAN", "program": "dft", "energy_above_hull_meV_per_atom": 62, "magnetic_order": "none"}, "notes_on_the_results": {"notes": ["Without the coupling, neither edge is a threefold level that lies clear of the other bands, so no split-off energy is given.", "Spins at the valence edge: the band's two branches lie 11 meV apart, with their spins along [0 0 1]. The edge is a valley away from the k-points at which time reversal makes them meet, so it has no linear coefficient.", "Spins at the conduction edge: the band's two branches lie 152 meV apart, with their spins along [0 0 1]. The edge is a valley away from the k-points at which time reversal makes them meet, so it has no linear coefficient. Of such points the band comes nearest to the edge at Γ, 240 meV higher, near which its branches part by 2αk, with α of 0.16 eV Å along [0 0 1] and next to nothing across it.", "The remaining notes are on the crystal's structure and ground state.", "Started from a learned potential's guess instead, DFT relaxes the crystal into another form, with space group C2 and 15.40 Å³ per atom, which is 5 meV per atom lower, and which the energy above the hull doesn't count.", "In r²SCAN, a gap as narrow as this crystal's is often half the real one, or less."]}, "run_times": {"this_property": ["r²SCAN+SOC single point with band energies (9 atoms, 150 k-points, with a search for the band edges over many further k-points): 29 s on 16 vCPUs (Intel Xeon)."]}}